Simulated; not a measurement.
{"formula": "CsLuS2", "space_group": "P6_3/mmc", "property": "band gap", "method": {"name": "HSE06, without phonons or spin–orbit coupling, but for the values that name the coupling", "program": "dft", "known_error": "In our tests on 150 semiconductors to which it gave 1 to 4 eV, HSE06 missed the measured gap by 0.3 eV on average, and was up to about 1 eV too narrow in ionic ones."}, "values": {"band_gap_eV": 3.04, "gap_type": "indirect", "valence_top_at": "Γ", "conduction_bottom_at": "M", "least_direct_gap_eV": 3.9, "least_direct_gap_at": "M", "band_gap_with_spin_orbit_eV": 2.99}, "structure": {"cell": {"a": 3.97, "c": 15.961}, "sites": [["Cs", "2c", "1/3", "2/3", 0.25], ["Lu", "2a", 0, 0, 0], ["S", "4f", "1/3", "2/3", 0.5902]], "relaxed_in": "r²SCAN+rVV10", "starting_structure": "a calculated one from the Materials Project"}, "ground_state": {"method": "r²SCAN+rVV10", "program": "dft", "energy_above_hull_meV_per_atom": 0, "band_gap_eV": 2.42, "magnetic_order": "none"}, "notes_on_the_results": {"notes": ["The gap with spin–orbit coupling is HSE06's, less the 0.05 eV that the coupling takes from the gap in r²SCAN on this structure."]}, "run_times": {"this_property": ["HSE06 single point (8 atoms, 72 k-points): 16 s on 16 vCPUs (AMD EPYC).", "r²SCAN single point, 2 runs (8 atoms): 8 s (72 k-points) and 9 s (300 k-points) on 4 vCPUs (AMD EPYC).", "r²SCAN single point with band energies, 3 runs (8 atoms, 72 k-points): from 7 s (bands at 10 k-points) to 13 s (bands at 56 k-points) on 4 vCPUs (AMD EPYC), summing to 28 s.", "r²SCAN+SOC single point with band energies (8 atoms, 72 k-points, with a search for the band edges over many further k-points): 9 s on 16 vCPUs (AMD EPYC).", "Together these used 9.7 vCPU-minutes.", "Of these, the runs added for a study of the band edges with spin–orbit coupling (methods run: r²SCAN, r²SCAN+SOC) used 5.4 vCPU-minutes.", "A calculation may also rest on runs that weren't added for it."]}}